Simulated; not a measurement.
{"formula": "SrF2", "space_group": "Fm-3m", "property": "the optical frequencies, with the atoms that move in each", "method": {"name": "lattice dynamics at Γ, starting from the crystal as relaxed in r²SCAN", "program": "our DFT code", "run_in": "r²SCAN", "as_run": ["Our DFT code calculated the vibrations at Γ by perturbation theory in r²SCAN, for the relaxed crystal."], "in_general": "The harmonic frequencies at the zone centre of the primitive cell are calculated in the ground state's own method and magnetic order, for a metal or an insulator. They leave out the longitudinal shift, anharmonicity and the rest of the zone, so they can't show that a crystal is stable. Against 15 or more crystals' measurements, r²SCAN's and HSE06's highest frequency was typically 2 or 3% off, more if soft. Our DFT code gives the force constants, or VASP the forces on displaced atoms, from which our own scripts take them. The scripts impose the crystal's symmetry and the acoustic sum rule, and find the modes."}, "notes": ["Our DFT code calculated the vibrations at Γ by perturbation theory in r²SCAN, for the relaxed crystal."], "structure": {"cell": {"a": 5.791}, "sites": [["Sr", "4a", 0, 0, 0], ["F", "8c", 0.25, 0.25, 0.25]], "relaxed_in": "r²SCAN", "starting_structure": "a measured one from the Crystallography Open Database"}, "values": {"lowest_optical_vibration_at_Γ_in_cm⁻¹": 221, "highest_vibration_at_Γ_without_the_longitudinal_shift_in_cm⁻¹": 288}, "notes_on_the_results": {"notes": ["Optical vibrations at Γ in cm⁻¹, each with the element that has the largest share of its kinetic energy: 221 (×3, 70% F), 288 (×3, 100% F). In a polar crystal these are the transverse frequencies.", "Each element's frequency in cm⁻¹, if one of its atoms moved in every primitive cell, all in step, with the other atoms held, as a root mean square over sites and directions: Sr 122 and F 242. The root mean square of all the frequencies at Γ, with the three acoustic ones as zero, is 210 cm⁻¹."]}, "run_times": {"this_calculation": ["Our DFT code, r²SCAN DFPT Γ-point phonons with their ground state (3 atoms, 6×6×6 k-mesh): 10 s on 4 vCPUs (Intel Xeon)."]}}